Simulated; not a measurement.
{"material": "amorphous SiO₂/largely crystalline HfO₂ with an oxide layer of 75% Ga and 25% Ba", "family": "dipole layers between amorphous silica and largely crystalline hafnia", "design": {"dopant": "Ga", "codopant": "Ba", "share": 25}, "added_cations_1e14_per_cm2": {"Ba": 1.81, "Ga": 5.44}, "method": "Learned potentials made this structure. NEP89 quenched the two films, and PET-MAD relaxed them, and then, with every mass set to 25 u, melted the middle of the stack at 5000 K, held it at 3200 K for 4.5 ps, cooled it to 1400 K in 9 ps and then to 100 K, and relaxed it. r²SCAN at 500 eV (PAW, Γ point, dipole correction) then relaxed it for up to 12 steps, towards 0.12 eV/Å. Atoms tagged 0 stayed where the potentials put them, and those tagged 2 moved as one body. The undoped stacks' and crystalline oxides' values were calculated beforehand in the DFT code, with the same PAW files. A threshold shift is the vacuum step of a blank, which is the same stack with a layer of HfO₂, less this stack's.", "check_against_measurements": "This method missed its check: for six elements, differences between mean shifts were 0.32 V off, where 0.25 was allowed and predicting no change gives 0.44. That supports a large change's direction, and not its size. The other quantities are unchecked. No measured shift was compared for Ba. No measured shift was compared for Ga.", "limits": "There is no silicon channel, gate metal or fixed charge, and the layer was put at the interface by hand. The potentials have no explicit long-range electrostatics. PET-MAD's energies favour large dipoles more than r²SCAN's do, so it probably exaggerates differences between layers. The slab's free faces can set its gap. The melt's height is fixed by an assumed volume for each oxide, which the added thickness mostly repeats.", "note": "This is one small glass. Its step scatters from glass to glass by 0.6 to 1.2 V, depending on the layer, so only the mean of many is a prediction. A state's shares are as the DFT code divides it among the atoms, and another division would give other shares.", "zero_of_the_shifts": "The blank only adds HfO₂ to HfO₂, which should shift nothing, yet its vacuum step lies 0.26 ± 0.05 V from that of the stack with no layer, for an unknown cause. So the zero of these shifts is unsure by about that much, and those from the blank were mostly more negative than the measured ones.", "threshold_shift_of_all_cells_V": {"mean": -0.39, "standard_error": 0.079, "cells": 128, "mean_from_the_stack_with_no_layer": -0.126}, "r2SCAN": {"vacuum_step_hafnia_less_silica_eV": -1.756, "slab_gap_eV": 4.034, "highest_filled_state_shares": {"O": 0.93, "Si": 0.0, "Hf": 0.01, "Ga": 0.05, "Ba": 0.0}, "lowest_empty_state_shares": {"O": 0.52, "Si": 0.01, "Hf": 0.29, "Ga": 0.16, "Ba": 0.01}, "threshold_shift_V": 0.185, "largest_force_left_eV_per_angstrom": 0.092, "dopants": {"Ba": {"effective_coordination_number": 5.77, "oxygen_bond_angstrom": 2.784, "share_of_its_oxygens_on_Si": 0.62, "share_of_its_oxygens_on_Hf": 0.46}, "Ga": {"effective_coordination_number": 3.87, "oxygen_bond_angstrom": 1.843, "share_of_its_oxygens_on_Si": 0.47, "share_of_its_oxygens_on_Hf": 0.37}}, "Si_O_Si_bridges": 42, "oxygens_on_one_Si": 12, "O_O_bonds": 0}, "structure_from_the_learned_potentials": {"cell_angstrom": [10.5, 10.5, 29.0], "elements": "O Si Si O O Si Si O O Si O O O O O O Si Si O O O O O Si O O O O O Si O O Si Si Si O O O O O Si O Si O O Si O Si O O O O O O Si Si Si O Si O Si O O O O O Si Si Si O O O O O O O Hf O O Hf Hf O Hf O Hf O O Hf O O O Hf O O Hf O Hf O O Hf O O O O Hf O O O Hf Hf O O O Hf O Hf O Hf O O O Hf O Hf O Hf O O O Hf O O Hf O O Hf O Hf O O O Hf O O Ga O O Ga O O Ga Ba Ga Ga O O O Ga O O O O Ba", "tags": "0111011010010010000011001111000001011000110100110100011000110100110110001221211212112121121222211112112222122112222121112112211212111221221121221111111111111111111", "positions_angstrom": [[3.617, 1.126, 7.404], [1.332, 0.284, 13.046], [7.867, 0.461, 12.0], [8.148, 0.649, 10.385], [2.63, 7.328, 5.577], [5.745, 5.656, 12.241], [1.262, 2.07, 10.541], [6.095, 4.151, 5.814], [6.781, 6.815, 12.762], [1.507, 3.139, 6.2], [9.418, 0.23, 6.031], [2.209, 8.296, 10.133], [2.141, 4.634, 5.961], [0.182, 6.115, 6.023], [6.237, 2.92, 10.149], [10.441, 2.784, 5.868], [6.279, 2.517, 6.005], [1.749, 6.162, 6.353], [7.219, 9.412, 6.883], [8.988, 1.961, 7.954], [0.849, 9.5, 12.195], [8.638, 3.045, 11.61], [2.459, 2.173, 5.303], [8.832, 9.543, 6.984], [5.619, 5.892, 10.613], [1.951, 7.151, 12.654], [5.352, 8.299, 11.213], [2.904, 0.153, 13.348], [9.32, 8.074, 6.588], [2.61, 7.685, 8.673], [4.846, 8.746, 6.344], [6.202, 2.205, 7.603], [6.778, 5.261, 6.805], [7.924, 3.807, 15.951], [9.443, 6.507, 6.959], [0.162, 1.154, 9.832], [7.353, 9.496, 12.43], [1.699, 2.822, 7.795], [9.465, 6.393, 8.591], [7.808, 2.2, 5.553], [6.897, 8.115, 11.773], [8.899, 5.466, 10.949], [3.26, 8.761, 6.121], [7.918, 7.784, 10.526], [5.09, 1.649, 5.288], [9.194, 1.832, 6.329], [2.739, 1.733, 9.918], [1.31, 8.087, 11.506], [9.324, 9.931, 8.482], [10.482, 7.464, 10.849], [3.969, 6.852, 8.987], [2.619, 8.9, 7.598], [6.53, 4.688, 8.304], [0.647, 0.752, 14.475], [7.02, 2.991, 11.554], [3.077, 2.262, 8.431], [6.088, 8.315, 7.25], [6.265, 6.781, 6.76], [9.184, 6.818, 10.162], [1.326, 1.624, 12.1], [3.602, 1.123, 5.773], [4.337, 5.516, 13.029], [8.343, 5.433, 6.46], [1.749, 6.509, 7.961], [6.67, 1.57, 12.297], [9.125, 0.788, 12.945], [5.746, 3.326, 8.682], [9.231, 0.871, 9.188], [5.214, 7.322, 9.903], [5.972, 8.356, 8.883], [3.092, 10.142, 5.27], [4.138, 3.494, 8.531], [6.317, 4.139, 12.45], [0.261, 7.916, 21.706], [0.31, 9.668, 23.661], [8.088, 5.411, 16.325], [1.675, 9.666, 22.186], [6.712, 1.039, 18.31], [5.005, 0.688, 14.717], [6.924, 2.659, 22.205], [0.371, 7.785, 19.487], [5.513, 0.914, 21.716], [8.09, 2.517, 18.733], [1.656, 2.667, 19.955], [9.516, 4.41, 23.297], [2.725, 6.067, 15.554], [8.368, 9.664, 23.726], [0.504, 4.43, 19.612], [0.248, 3.844, 13.117], [8.036, 4.409, 21.918], [6.643, 2.632, 20.187], [6.924, 6.16, 22.204], [3.111, 9.664, 23.72], [8.37, 6.163, 23.726], [1.675, 2.665, 22.183], [4.266, 7.768, 17.577], [5.29, 7.85, 19.486], [4.185, 6.13, 19.54], [9.679, 2.848, 19.803], [6.927, 9.661, 22.2], [1.101, 9.652, 19.984], [1.638, 4.531, 17.914], [5.554, 2.659, 23.677], [5.509, 4.409, 21.718], [1.674, 6.166, 22.186], [2.79, 7.916, 21.902], [7.044, 4.337, 18.428], [8.039, 7.911, 21.913], [9.514, 7.912, 23.296], [5.356, 4.425, 19.573], [6.718, 6.239, 20.036], [5.51, 7.905, 21.717], [8.369, 2.659, 23.73], [9.516, 0.913, 23.295], [5.555, 6.158, 23.677], [5.966, 1.145, 16.308], [0.259, 4.415, 21.705], [5.163, 0.92, 19.597], [9.217, 8.196, 18.433], [8.946, 3.055, 17.002], [0.311, 2.665, 23.662], [2.947, 2.783, 17.943], [4.256, 4.375, 17.703], [4.257, 4.413, 23.298], [5.554, 9.662, 23.667], [3.146, 6.098, 17.515], [1.399, 1.2, 17.796], [2.793, 0.914, 21.9], [9.146, 0.564, 18.754], [4.258, 7.912, 23.298], [8.578, 3.569, 14.512], [6.601, 9.62, 19.987], [0.396, 1.021, 19.542], [2.788, 4.418, 21.902], [0.31, 6.163, 23.663], [7.77, 9.623, 18.179], [0.264, 0.919, 21.704], [4.259, 0.912, 23.297], [4.183, 2.702, 19.681], [1.444, 6.156, 20.146], [8.041, 0.912, 21.91], [7.898, 6.204, 18.206], [3.112, 2.665, 23.713], [3.112, 6.166, 23.718], [1.72, 0.968, 15.94], [4.027, 9.671, 19.316], [7.274, 10.14, 16.361], [3.903, 9.744, 14.571], [6.495, 3.026, 15.981], [9.656, 5.789, 19.038], [10.121, 4.295, 11.443], [0.423, 4.808, 15.428], [3.302, 6.8, 13.886], [9.481, 2.502, 13.357], [1.725, 7.756, 18.016], [2.541, 2.626, 15.88], [4.432, 8.11, 14.308], [3.032, 9.141, 17.777], [2.739, 9.911, 16.133], [4.347, 1.264, 17.591], [0.945, 3.632, 10.417], [6.715, 7.829, 18.027], [3.9, 2.71, 13.445]]}, "structure_after_r2SCAN": {"cell_angstrom": [10.5, 10.5, 29.0], "elements": "O Si Si O O Si Si O O Si O O O O O O Si Si O O O O O Si O O O O O Si O O Si Si Si O O O O O Si O Si O O Si O Si O O O O O O Si Si Si O Si O Si O O O O O Si Si Si O O O O O O O Hf O O Hf Hf O Hf O Hf O O Hf O O O Hf O O Hf O Hf O O Hf O O O O Hf O O O Hf Hf O O O Hf O Hf O Hf O O O Hf O Hf O Hf O O O Hf O O Hf O O Hf O Hf O O O Hf O O Ga O O Ga O O Ga Ba Ga Ga O O O Ga O O O O Ba", "tags": "0111011010010010000011001111000001011000110100110100011000110100110110001221211212112121121222211112112222122112222121112112211212111221221121221111111111111111111", "positions_angstrom": [[3.617, 1.126, 7.404], [1.39, 0.235, 12.986], [7.9, 0.456, 11.992], [8.163, 0.64, 10.379], [2.63, 7.328, 5.577], [5.827, 5.642, 12.209], [1.27, 2.049, 10.508], [6.095, 4.151, 5.814], [6.846, 6.807, 12.74], [1.507, 3.139, 6.2], [9.418, 0.23, 6.031], [2.191, 8.284, 10.124], [2.141, 4.634, 5.961], [0.182, 6.115, 6.023], [6.251, 2.913, 10.145], [10.441, 2.784, 5.868], [6.279, 2.517, 6.005], [1.749, 6.162, 6.353], [7.219, 9.412, 6.883], [8.988, 1.961, 7.954], [0.84, 9.446, 12.187], [8.712, 3.004, 11.542], [2.459, 2.173, 5.303], [8.832, 9.543, 6.984], [5.662, 5.885, 10.586], [2.017, 7.13, 12.647], [5.374, 8.278, 11.213], [2.978, 0.095, 13.196], [9.32, 8.074, 6.588], [2.61, 7.685, 8.673], [4.846, 8.746, 6.344], [6.202, 2.205, 7.603], [6.778, 5.261, 6.805], [8.053, 3.868, 15.827], [9.443, 6.507, 6.959], [0.181, 1.125, 9.803], [7.377, 9.496, 12.426], [1.699, 2.822, 7.795], [9.465, 6.393, 8.591], [7.808, 2.2, 5.553], [6.927, 8.116, 11.762], [8.875, 5.427, 10.922], [3.26, 8.761, 6.121], [7.959, 7.794, 10.522], [5.09, 1.649, 5.288], [9.194, 1.832, 6.329], [2.757, 1.716, 9.913], [1.331, 8.041, 11.505], [9.324, 9.931, 8.482], [10.51, 7.347, 10.901], [3.969, 6.852, 8.987], [2.619, 8.9, 7.598], [6.53, 4.688, 8.304], [0.748, 0.714, 14.422], [7.093, 2.983, 11.517], [3.077, 2.262, 8.431], [6.088, 8.315, 7.25], [6.265, 6.781, 6.76], [9.193, 6.79, 10.162], [1.329, 1.585, 12.06], [3.602, 1.123, 5.773], [4.419, 5.496, 12.984], [8.343, 5.433, 6.46], [1.749, 6.509, 7.961], [6.72, 1.58, 12.282], [9.156, 0.776, 12.944], [5.746, 3.326, 8.682], [9.236, 0.869, 9.178], [5.227, 7.313, 9.895], [5.972, 8.356, 8.883], [3.092, 10.142, 5.27], [4.138, 3.494, 8.531], [6.42, 4.14, 12.419], [0.391, 7.972, 21.553], [0.439, 9.723, 23.507], [8.206, 5.477, 16.183], [1.805, 9.722, 22.032], [6.854, 1.086, 18.142], [5.084, 0.732, 14.582], [7.054, 2.715, 22.051], [0.508, 7.831, 19.333], [5.643, 0.97, 21.562], [8.237, 2.557, 18.568], [1.789, 2.722, 19.8], [9.646, 4.466, 23.143], [2.845, 6.115, 15.47], [8.498, 9.719, 23.573], [0.63, 4.481, 19.452], [0.351, 3.837, 13.038], [8.165, 4.465, 21.764], [6.79, 2.673, 20.027], [7.054, 6.216, 22.051], [3.241, 9.72, 23.567], [8.5, 6.219, 23.573], [1.805, 2.721, 22.03], [4.405, 7.785, 17.452], [5.439, 7.894, 19.337], [4.349, 6.163, 19.414], [9.808, 2.899, 19.658], [7.057, 9.717, 22.046], [1.23, 9.704, 19.838], [1.772, 4.562, 17.758], [5.684, 2.715, 23.523], [5.638, 4.464, 21.564], [1.804, 6.222, 22.032], [2.92, 7.972, 21.748], [7.201, 4.399, 18.297], [8.168, 7.967, 21.759], [9.644, 7.968, 23.142], [5.502, 4.454, 19.416], [6.882, 6.299, 19.886], [5.64, 7.96, 21.564], [8.499, 2.715, 23.576], [9.646, 0.968, 23.142], [5.685, 6.213, 23.523], [6.091, 1.182, 16.147], [0.388, 4.47, 21.551], [5.315, 0.962, 19.441], [9.353, 8.251, 18.283], [9.11, 3.141, 16.864], [0.441, 2.721, 23.508], [3.08, 2.827, 17.798], [4.397, 4.409, 17.562], [4.387, 4.469, 23.145], [5.683, 9.717, 23.514], [3.276, 6.12, 17.415], [1.543, 1.231, 17.67], [2.922, 0.969, 21.746], [9.29, 0.623, 18.581], [4.387, 7.968, 23.145], [8.674, 3.618, 14.378], [6.748, 9.679, 19.833], [0.523, 1.071, 19.398], [2.918, 4.474, 21.749], [0.44, 6.219, 23.509], [7.916, 9.681, 18.008], [0.393, 0.975, 21.551], [4.388, 0.968, 23.143], [4.324, 2.74, 19.536], [1.587, 6.201, 19.988], [8.171, 0.967, 21.756], [8.046, 6.276, 18.064], [3.242, 2.72, 23.559], [3.242, 6.222, 23.564], [1.869, 0.982, 15.835], [4.174, 9.703, 19.18], [7.407, 10.192, 16.193], [4.024, 9.758, 14.434], [6.638, 3.064, 15.889], [9.825, 5.862, 18.849], [10.152, 4.294, 11.38], [0.48, 5.026, 15.239], [3.433, 6.82, 13.821], [9.595, 2.484, 13.297], [1.858, 7.807, 17.877], [2.689, 2.636, 15.744], [4.582, 8.13, 14.193], [3.184, 9.171, 17.645], [2.87, 9.915, 16.002], [4.486, 1.288, 17.458], [0.97, 3.612, 10.363], [6.856, 7.891, 17.869], [3.951, 2.702, 13.27]]}, "run_times": ["melt and quench of 2 cells with the learned potential PET-MAD, 64 runs (163 atoms): 2,168 to 7,586 s each on 4 vCPUs (AMD EPYC, Intel Xeon).", "r²SCAN relaxation, 128 runs (163 atoms): 116 to 710 s each on 16 vCPUs (AMD EPYC, Intel Xeon).", "HSE06 single point, 4 runs (163 atoms): 454 to 679 s each on 16 vCPUs (AMD EPYC)."]}